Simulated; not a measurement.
{"formula": "CaYCuTeSe2", "space_group": "Cmcm", "property": "point defect", "of": {"defect": "Mg on Cu's site"}, "method": {"name": "r²SCAN+rVV10 supercell at one k-point, searched from several starting structures in PBEsol, corrected for its size, and set against HSE06's band edges", "program": "VASP 6.6.1, with our DFT code for the band edges and the permittivity, and pydefect 0.10.1 for the correction"}, "notes": ["Charges from +1 to −1 were calculated, in a supercell of 60 atoms whose images lie 11.1 Å apart. There, at one mean-value k-point, away from Γ, VASP relaxed ten defect structures with PBEsol, and then, with r²SCAN+rVV10, the best at each charge that the defect held. A relaxation stops, often at its first step in the second functional, once it is predicted to gain under 4 meV more in the first or 8 meV in the second, and that gain is counted. One that runs out of steps may have up to 50 meV left. The size correction (after Kumagai and Oba) uses a static permittivity of 13.1 to 17.3 by axis.", "Only the nearest neighbours are listed, so longer bonds may be left out.", "The remaining notes are on the crystal's structure and ground state.", "r²SCAN+rVV10 puts Cu's and Ag's filled d levels too high, so such a compound's gap is typically 0.6 to 1.1 eV too narrow, and can close."], "caution": "Some of these results are doubtful; see the notes after them.", "values": {"host_band_gap_eV": 1.47, "stable_charges": [1, 0], "transition_levels": [{"charges": "+1/0", "above_valence_band_eV": 1.42, "below_conduction_band_eV": 0.05, "kind": "shallow donor"}], "formation_energy_with_fermi_level_at_valence_band_top_eV": {"+1": 0.41, "0": 1.83}, "formation_energy_with_fermi_level_in_mid_gap_eV": 1.14, "growth_for_these_energies": {"favours_the_defect": "most", "chemical_potentials_from_elements_at_0_K_eV": {"Mg": -1.92, "Cu": 0.0}, "in_equilibrium_with": ["the phases into which the crystal would decompose, in its place", "elemental Cu", "solid CaTe from the Materials Project", "solid Cu₇Te₄ from OQMD", "solid CaY₂Se₄ (structure by analogy)", "solid MgSe from the Materials Project", "solid Y₂Se₃ from the Materials Project"]}}, "structure": {"cell": {"a": 4.034, "b": 13.549, "c": 11.07}, "sites": [["Ca", "4c", 0, 0.2187, 0.25], ["Y", "4a", 0, 0, 0], ["Cu", "4c", 0, 0.5242, 0.25], ["Te", "4c", 0, 0.9013, 0.25], ["Se", "8f", 0, 0.3648, 0.5766]], "relaxed_in": "r²SCAN+rVV10", "starting_structure": "a calculated one from the Open Quantum Materials Database"}, "ground_state": {"method": "r²SCAN+rVV10", "program": "our DFT code", "energy_above_hull_meV_per_atom": 41, "magnetic_order": "none"}, "notes_on_the_results": {"notes": ["Aligned by the mean electrostatic potential, HSE06's valence-band top lies 0.36 eV below r²SCAN+rVV10's, and its conduction-band bottom 0.11 eV above r²SCAN+rVV10's, whose gap is 1.00 eV with the supercell's settings. These values leave out spin–orbit coupling, which narrows the ground state's gap by 0.07 eV. Unless it is said below, a deep level stays put while those edges move, so its depth changes by that edge's shift.", "The level (+1/0) is shallow: no deeper state of its electron was found by a search that began in PBEsol, and a hydrogen-like model with a calculated band mass of 0.77 free-electron masses binds it by roughly 0.045 eV.", "At a charge of +1, it has 2 Se at 2.50 Å and 2 Te at 2.64 Å, where Cu had 2 Se at 2.44 Å and 2 Te at 2.62 Å.", "These energies put the crystal 41 meV per atom above its competing phases of other formulas, so it is taken as level with them, which narrows the chemical potentials' range or fixes them.", "At a charge of −1 the extra electrons spread widely from each of the search's usual starting structures that settled in PBEsol, whose conduction band lies too low. So four distorted starting structures were relaxed again at a k-point where that band lies 0.32 eV higher. None gave a settled structure with those electrons localised in the gap. A DX centre isn't ruled out."], "on_the_method": {"known_error": "Twenty donors' levels were 0.15 eV from measured ones on average, but the seven deeper than 0.1 eV were 0.4 off and the worst 1.4; formation energies were 0.5 eV off for Schottky and Frenkel pairs, nearly all in halides, and a like calculation of neutral oxygen vacancies was 0.8 eV off."}}, "run_times": {"this_property": ["Our DFT code, r²SCAN single point, 2 runs (12 atoms): 12 s (40 k-points) and 36 s (144 k-points) on 4 vCPUs (AMD EPYC).", "Our DFT code, r²SCAN single point with band energies, 2 runs (12 atoms, 40 k-points): 16 s (bands at 4 k-points) and 27 s (bands at 52 k-points) on 4 vCPUs (AMD EPYC).", "Our DFT code, HSE06 single point with band energies (12 atoms, 81 k-points, bands at 1 k-point): 2.6 min on 16 vCPUs (AMD EPYC).", "Our DFT code, r²SCAN single point with band energies (12 atoms, 96 k-points, bands at 4 k-points): 21 s on 4 vCPUs (Intel Xeon).", "Our DFT code, r²SCAN DFPT Γ-point phonons, permittivity and Born charges with their ground state (12 atoms, 96 k-points, further k-points of its own for the field's response): 2.7 min on 16 vCPUs (Intel Xeon).", "pydefect, finite-size charge corrections, 9 runs: 2 to 3 s each on 4 vCPUs (AMD EPYC), summing to 19 s.", "Its runs, timed or not, include those on the perfect crystal, and any on an element, but not those behind its hull of competing phases."]}}